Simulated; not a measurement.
{"formula": "SrPd2In2", "space_group": "C2/m", "property": "orbital make-up of the electronic states", "method": {"name": "r²SCAN, with Löwdin's projections of the states", "program": "our DFT code", "known_error": "In our tests on 61 crystals, our DFT code and VASP agreed within 0.05 eV on a centre and 1 point on a share nine times in ten, but another choice of orbitals often changes a share by 10 to 60% of itself, and typically moves a centre by 0.1 eV, or by 0.3 for an early metal's d and 0.7 for a metal's p."}, "notes": ["Our DFT code projects the states on free atoms' orbitals, made orthogonal by Löwdin's method, and our own script averages over energy, so counts and shares are approximate.", "A shell's centre is the mean energy of the middle 80% of its filled states, over all its element's atoms, and its marks are the means around their 10% and 90% points. Its count includes its share of the bonds, so a formally empty shell has one too.", "Energies are from the Fermi level, and states are counted down to −12 eV, or −17 for In 5s and In 5p. A shell may have gaps between its marks, so its centre is a mean and needn't be a level. Weight in a distant band can pull a mark far out, and the centre too.", "Densities of states are of both spins, and are converged to about 5%, except beside narrow peaks and in dips. Those at the Fermi level are averaged over about 0.1 eV, so beside a steep edge they take in its tail.", "The rest of the states lies in shells that aren't named, such as most elements' outer s, or in no orbital, as between the atoms. Most metals' empty p shells aren't projected on, so their neighbours' counts and shares take in part of that weight.", "The empty d shell of Sr is projected on for the shares, and not for the counts.", "The d shell of Sr is wide enough to take in part of the neighbours' states, so its weight at the Fermi level can be too high.", "These states are calculated without spin–orbit coupling, which would split In 5p."], "caution": "The crystal's structure or ground state is in some doubt; see the notes after the results.", "values": {"filled_shells": {"Pd 4d": {"electrons_per_atom": 9.4, "centre_eV": -2.91, "lower_mark_eV": -4.0, "upper_mark_eV": -1.9}, "In 5s": {"electrons_per_atom": 1.3, "centre_eV": -5.78, "lower_mark_eV": -7.5, "upper_mark_eV": -1.7}, "In 5p": {"electrons_per_atom": 2.3, "centre_eV": -2.42, "lower_mark_eV": -5.3, "upper_mark_eV": -0.4}}, "states_at_the_fermi_level_per_eV_per_atom": 0.46, "mean_states_per_eV_per_atom_in_ranges_from_the_fermi_level": {"−1.5 to 0 eV": 0.46, "−0.3 to 0 eV": 0.48, "0 to 0.3 eV": 0.45, "0 to 1.5 eV": 0.43}, "shares_at_the_fermi_level_percent": {"In 5p": 48, "Pd 4d": 19, "Sr 4d": 17, "In 5s": 8, "the rest": 8}, "states_at_the_fermi_level_per_eV_per_atom_of_its_element": {"Sr 4d": 0.38, "Pd 4d": 0.22, "In 5s": 0.086, "In 5p": 0.55}}, "structure": {"cell": {"a": 6.676, "b": 7.176, "c": 5.702, "beta": 118.66}, "sites": [["Sr", "2a", 0, 0, 0], ["Pd", "4h", 0, 0.2054, 0.5], ["In", "4i", 0.3823, 0, 0.7022]], "relaxed_in": "r²SCAN", "starting_structure": "a calculated one from the Alexandria database"}, "ground_state": {"method": "r²SCAN", "program": "our DFT code", "energy_above_hull_meV_per_atom": 56, "magnetic_order": "none"}, "notes_on_the_results": {"notes": ["Within 1.5 eV of the Fermi level the density of states, per eV and atom and averaged over about 0.1 eV, is highest (0.63) at −1.30 eV. Within 1.5 eV of the Fermi level it is lowest (0.34) at −0.65 eV.", "The remaining notes are on the crystal's structure and ground state.", "Another structure of this formula, one from Alexandria in space group P4/nmm, lies 32 meV per atom below the crystal."]}, "run_times": {"this_property": ["Our DFT code, r²SCAN single point with density of states, 2 runs (5 atoms, 448 k-points, 2,925-point k-mesh for the density of states): 43 to 58 s each on 16 vCPUs (Intel Xeon).", "Of these, the runs added for the analysis of the shells (methods run: r²SCAN) used 11 vCPU-minutes.", "Of these, the runs added for the analysis of the Fermi level (methods run: r²SCAN) used 15 vCPU-minutes.", "A calculation may also rest on runs that weren't added for it."]}}